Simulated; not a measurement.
{"formula": "Ba4PbS5", "space_group": "I4", "property": "electric field gradients and quadrupole couplings", "method": {"name": "r²SCAN+rVV10", "program": "dft", "known_error": "In our tests on 74 crystals, 83 quadrupole couplings of various elements lay typically 10% from the measured ones, and within 25% four times in five, though small ones can be far off."}, "notes": ["The gradients are for atoms at rest. Vzz is the tensor's principal value of largest size. A coupling is the size of eQVzz/h, for the isotope's tabulated quadrupole moment Q (Stone, IAEA, INDC(NDS)-0833, 2021). A site's number counts its element's sites in the structure's order.", "Spin–orbit coupling is left out, which can move the gradients at and beside Pb. In our tests it moved some heavy elements' by next to nothing, and Bi's in Bi₂Se₃ by over half.", "We haven't compared a gradient at Pb with measurement, so the known error doesn't cover it.", "The remaining notes are on the crystal's structure and ground state.", "The gap in r²SCAN+rVV10 is typically 20 to 30% too narrow, by our tests."], "values": {"sites": {"Ba": {"Vzz_1e21_V_per_m2": -2.08, "asymmetry": 0.44, "isotope": "137Ba", "quadrupole_coupling_size_MHz": 11.9, "highest_NQR_line_MHz": 6.14}, "Pb": {"Vzz_1e21_V_per_m2": -18.6, "asymmetry": 0.0}, "S1": {"Vzz_1e21_V_per_m2": 8.09, "asymmetry": 0.0, "Vzz_axis": "along c (towards a neighbouring Pb)", "isotope": "33S", "quadrupole_coupling_size_MHz": 13.6, "highest_NQR_line_MHz": 6.78}, "S2": {"Vzz_1e21_V_per_m2": 3.75, "asymmetry": 0.06, "Vzz_axis": "at right angles to c (along its bonds to Ba and Pb)", "isotope": "33S", "quadrupole_coupling_size_MHz": 6.28, "highest_NQR_line_MHz": 3.14}}}, "structure": {"cell": {"a": 9.964, "c": 6.353}, "sites": [["Ba", "8c", 0.1004, 0.2985, 0], ["Pb", "2a", 0, 0, 0.4791], ["S", "2a", 0, 0, 0.0476], ["S", "8c", 0.0975, 0.2948, 0.4992]], "relaxed_in": "r²SCAN+rVV10", "starting_structure": "a calculated one from the Alexandria database"}, "ground_state": {"method": "r²SCAN+rVV10", "program": "dft", "energy_above_hull_meV_per_atom": 4, "magnetic_order": "none"}, "notes_on_the_results": {"notes": ["By Löwdin's projections, S1's p orbital along the axis of Vzz holds 1.46 electrons, and the two across it 1.66 each on average; S2's p orbital along the axis of Vzz holds 1.55 electrons, and the two across it 1.63 each on average. These counts move charge from anions to cations, so they compare only between sites with like neighbours, and to about 0.03 electron. In our tests an imbalance of under 0.2 electron followed the gradient poorly."]}, "run_times": {"this_property": ["r²SCAN+rVV10 single point with electric field gradients (10 atoms, 160 k-points): 62 s on 4 vCPUs (Intel Xeon).", "r²SCAN+rVV10 single point (10 atoms, 160 k-points): 47 s on 4 vCPUs (Intel Xeon).", "Together these used 7.3 vCPU-minutes."]}}